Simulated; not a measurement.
{"formula": "Ba2TbInSe5", "space_group": "Cmc2_1", "property": "refractive index and optical absorption", "method": {"name": "r²SCAN+rVV10 by independent particles, moved to HSE06's gap, without excitons, local fields, phonons or spin–orbit coupling", "program": "our DFT code"}, "notes": ["The 4f electrons of Tb are held in the core, so every transition from or to them is missing, and the real crystal can absorb light below these onsets.", "Spin–orbit coupling, which is left out, may lower the onsets.", "The onsets share the error of HSE06's gap. In our tests on six semiconductors with 4f electrons in the core, HSE06's gap was narrower than the measured one, mostly an edge of absorption, by 0.35 eV on average and by up to 0.6.", "The remaining notes are on the crystal's structure and ground state.", "Tb is calculated as trivalent, with its 4f electrons held in the core, so their moment and levels are left out. Its PAW file is pslibrary's, regenerated with an added f projector that was set by agreement with VASP.", "The gap in r²SCAN+rVV10 is typically 20 to 30% too narrow, by our tests."], "caution": "Some of these results are doubtful; see the notes after them.", "structure": {"cell": {"a": 4.272, "b": 18.821, "c": 13.315}, "sites": [["Ba", "4a", 0, 0.1171, 0], ["Ba", "4a", 0, 0.1323, 0.3682], ["Tb", "4a", 0, 0.2109, 0.6644], ["In", "4a", 0, 0.4481, 0.2446], ["Se", "4a", 0, 0.0497, 0.6312], ["Se", "4a", 0, 0.291, 0.0239], ["Se", "4a", 0, 0.313, 0.3135], ["Se", "4a", 0, 0.357, 0.6815], ["Se", "4a", 0, 0.4949, 0.9162]], "relaxed_in": "r²SCAN+rVV10", "starting_structure": "a calculated one from the Open Quantum Materials Database"}, "values": {"refractive_index_at_long_wavelengths": 2.48, "electronic_permittivity": 6.14, "refractive_index_at_589_nm": 2.73, "refractive_index_at_589_nm_by_polarisation": {"along a": 2.77, "along b": 2.67, "along c": 2.74}, "birefringence_at_long_wavelengths": 0.067, "birefringence_at_589_nm": 0.098, "abbe_number": null, "onset_of_direct_absorption_at_1_per_μm_eV": 2.16, "onset_above_band_gap_eV": 0.14, "onset_of_direct_absorption_at_10_per_μm_eV": 3.4, "direct_absorption_at_589_nm_per_μm": 0.51, "efficiency_of_an_ideal_solar_cell_0.5_μm_thick_by_direct_absorption_percent": 18.3}, "ground_state": {"method": "r²SCAN+rVV10", "program": "our DFT code", "energy_above_hull_meV_per_atom": 0, "magnetic_order_without_4f_moments": "none"}, "notes_on_the_results": {"notes": ["Every transition is moved up by 0.45 eV, which makes the least direct gap 2.02 eV, as in HSE06. That is also its band gap.", "The transition across r²SCAN+rVV10's least direct gap, at Γ, is allowed: its Kane energy 2|p|²/m is 1.16 eV, as a mean over polarisations (0.00 along a, 3.5 along b and 0.00 along c). Another strong transition lies only 0.12 eV higher, and isn't counted.", "Some polarisation reaches 1 per μm at 2.06 eV, and at 2.20 eV all of them do, a spread of 0.14 eV. By axis, it is first reached at 2.17 eV along a, 2.06 eV along b and 2.20 eV along c.", "Up to 9 eV, the mean ε₂, smoothed, has a peak of 9.0 at 6.6 eV.", "Light of 589 nm lies above the direct gap, so the index there is the real part of a complex one, which we haven't tested and which can change fast with the wavelength. The mean index rises by 0.1455 from 656 to 486 nm, for an Abbe number of 11.9, which doesn't count, since the crystal absorbs at or near those wavelengths.", "Sunlight (AM1.5G) offers 14.1 mA/cm² above the band gap of 2.02 eV, of which a film 500 nm thick on a mirror, with no reflection at its front, absorbs 11.6. With only the radiative loss of a perfect absorber with that gap, a film's efficiency would be 18.3%."], "on_the_method": {"known_error": "We have no test with 4f electrons held in the core, and in our tests on 54 other crystals with direct gaps over 1.2 eV, it missed the refractive index measured below the gap by 3% on average."}}, "run_times": {"this_property": ["Our DFT code, HSE06 single point with band energies (18 atoms, 20 k-points, bands at 2 k-points): 4.1 min on 32 vCPUs (AMD EPYC).", "Our DFT code, r²SCAN+rVV10 single point with independent-particle optics, 2 runs (18 atoms, 40 k-points): 2.2 min (1 k-point for the optics, 64 empty bands) and 29 min (124 empty bands) on 4 vCPUs (AMD EPYC).", "Together these used 4.3 vCPU-hours."]}}